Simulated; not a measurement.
{"formula": "NiVO4", "space_group": "C2/m", "property": "plasma frequency and Fermi velocity", "method": {"name": "r²SCAN+U (U = 2.4 eV on Ni and 1 eV on V)", "program": "The DFT code and BoltzTraP2 26.3.1", "known_error": "In our tests on 28 metals, its plasma frequencies missed the measured ones by 13% in the median and were mostly too high, most of all in the magnets Fe and FeSn, at 1.7 and 2.6 times the measured."}, "notes": ["BoltzTraP2 interpolated the bands from 1171 irreducible k-points. The sums over the Fermi surface are at 300 K, without spin–orbit coupling. The plasma frequency is Drude's, unscreened. All electrons are taken to have one mean free path λ, which isn't calculated. Correlations that make electrons heavier are left out.", "These figures depend on the U, and this method can leave a real Mott insulator metallic.", "These are the figures of the magnetic order that is given, and can change much with that order.", "The remaining notes are on the crystal's structure and ground state.", "r²SCAN+U can choose the wrong magnetic order, or give one to a crystal that really has none."], "caution": "Some of these results are doubtful; see the notes after them.", "values": {"plasma_frequency_eV": 1.07, "rms_fermi_velocity_1e5_m_per_s": 1.57, "resistivity_times_mean_free_path_1e-16_ohm_m2": 96.0, "lowest_plasma_frequency_eV": 0.46, "highest_plasma_frequency_eV": 1.63, "resistivity_times_mean_free_path_along_best_axis_1e-16_ohm_m2": 53.7, "resistivity_times_mean_free_path_along_worst_axis_1e-16_ohm_m2": 261, "spin_polarisation_of_current_percent": 100}, "structure": {"cell": {"a": 11.467, "b": 3.68, "c": 6.596, "beta": 106.65}, "sites": [["Ni", "4i", 0.2058, 0, 0.3141], ["V", "4i", 0.1039, 0, 0.7407], ["O", "4i", 0.0503, 0, 0.3488], ["O", "4i", 0.1393, 0, 0.9963], ["O", "4i", 0.2596, 0, 0.6488], ["O", "4i", 0.3675, 0, 0.3072]], "relaxed_in": "r²SCAN+U (U = 2.4 eV on Ni and 1 eV on V)", "starting_structure": "a calculated one from the Alexandria database"}, "ground_state": {"method": "r²SCAN+U", "program": "dft", "energy_above_hull_meV_per_atom": 125, "magnetic_order": "ferromagnetic", "kind_of_order_is_decided_in_this_method": false}, "notes_on_the_results": {"notes": ["The plasma frequency is 1.63 eV along b, 0.73 at 4° from the normal to the bc plane and 0.46 at 4° from c, with a root mean square of 1.07.", "The resistivity times λ is 53.7 × 10⁻¹⁶ Ω m² along b, 114 at 16° from the normal to the bc plane and 261 at 16° from c, with a harmonic mean of 96.0.", "The mean plasma frequency is 1.07 eV for the majority spin and 0.00 eV for the minority spin, which add in squares. In these sums the two spins have 0.20 and 0.00 states per eV and atom. With one relaxation time, the current's spin polarisation is 100%, in favour of the majority spin.", "In this method it has few carriers, whose number rests on a slight overlap of the bands, so these figures are only rough.", "The remaining notes are on the crystal's structure and ground state.", "The magnetic order is undecided, since the lowest states are too close to rank with confidence.", "The crystal comes out as a metal with its U, which suits insulators: a U favours moments, and an order of charges or orbitals that would open a gap can be missed."]}, "run_times": {"this_property": ["r²SCAN+U single point with band energies, 6 runs (12 atoms, 800 k-points, spin-polarised): from 33 s to 42 s (both of those: bands at 320 k-points) on 16 vCPUs (AMD EPYC), summing to 3.6 min.", "BoltzTraP2, band interpolation and Boltzmann transport, 3 runs (12 atoms, 5 bands): from 3 s (180 irreducible k-points) to 7 s (1,171 irreducible k-points) on 4 vCPUs (AMD EPYC), summing to 14 s.", "Together these used 59 vCPU-minutes."]}}